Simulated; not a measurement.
{"formula": "BaTlBi", "space_group": "P3m1", "property": "electric field gradients and quadrupole couplings", "method": {"name": "r²SCAN+rVV10", "program": "dft", "known_error": "In our tests on 74 crystals, 83 quadrupole couplings of various elements lay typically 10% from the measured ones, and within 25% four times in five, though small ones can be far off."}, "notes": ["The gradients are for atoms at rest. Vzz is the tensor's principal value of largest size. A coupling is the size of eQVzz/h, for the isotope's tabulated quadrupole moment Q (Stone, IAEA, INDC(NDS)-0833, 2021, and for Bi arXiv:2503.19488). The gradients are calculated with harder PAW data than usual, which can change the gradients at elements other than Bi by about a tenth.", "Spin–orbit coupling is left out, which can move the gradients at and beside Tl and Bi. In our tests it moved some heavy elements' by next to nothing, and Bi's in Bi₂Se₃ by over half.", "The remaining notes are on the crystal's structure and ground state.", "The ground state's two gaps alone don't show whether spin–orbit coupling has inverted the bands.", "Without spin–orbit coupling, the gap in r²SCAN+rVV10 of a compound of Pb, Bi or Po can be far wider than the real one, as it is in PbTe and Bi₂Te₃.", "With spin–orbit coupling a gap in r²SCAN+rVV10 is usually too narrow, unless the bands are inverted, so it needn't be nearer the real one than the gap without."], "structure": {"cell": {"a": 5.002, "c": 5.181}, "sites": [["Ba", "1a", 0, 0, 0], ["Tl", "1b", "1/3", "2/3", 0.3619], ["Bi", "1c", "2/3", "1/3", 0.6076]], "relaxed_in": "r²SCAN+rVV10", "starting_structure": "a calculated one from the Open Quantum Materials Database"}, "values": {"sites": {"Ba": {"Vzz_1e21_V_per_m2": 2.65, "asymmetry": 0.0, "isotope": "137Ba", "quadrupole_coupling_size_MHz": 15.1, "highest_NQR_line_MHz": 7.56}, "Tl": {"Vzz_1e21_V_per_m2": -2.99, "asymmetry": 0.0}, "Bi": {"Vzz_1e21_V_per_m2": -12.7, "asymmetry": 0.0, "Vzz_axis": "along c", "isotope": "209Bi", "quadrupole_coupling_size_MHz": 129, "highest_NQR_line_MHz": 21.6}}}, "ground_state": {"method": "r²SCAN+rVV10", "program": "dft", "energy_above_hull_meV_per_atom": 0, "magnetic_order": "none"}, "notes_on_the_results": {"notes": ["By Löwdin's projections, Bi's p orbital along the axis of Vzz holds 1.22 electrons, and the two across it 1.14 each on average. These counts move charge from anions to cations, so they compare only between sites with like neighbours, and to about 0.03 electron. In our tests an imbalance of under 0.2 electron followed the gradient poorly."]}, "run_times": {"this_property": ["r²SCAN+rVV10 single point with electric field gradients (3 atoms, 448 k-points, 800 eV cutoff): 19 s on 4 vCPUs (AMD EPYC).", "r²SCAN+rVV10 single point (3 atoms, 448 k-points): 8 s on 4 vCPUs (AMD EPYC).", "Together these used 1.8 vCPU-minutes."]}}